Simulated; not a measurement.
{"formula": "CsZnMnF6", "space_group": "Imma", "property": "band gap", "method": {"name": "HSE06, without phonons or spin–orbit coupling", "program": "dft", "known_error": "In our tests on 44 magnetic insulators of 3d metals, HSE06 missed the measured gap, mostly an edge of absorption, by 0.7 eV on average, and was usually too wide."}, "notes": ["Whether the gap is direct is judged in the zone of the magnetic cell, which is twice as large as the crystal's primitive cell and folds its bands.", "Excitations within a partly filled d shell can absorb light far below this gap.", "The remaining notes are on the crystal's structure and ground state.", "r²SCAN+U can choose the wrong magnetic order, or give one to a crystal that really has none."], "values": {"band_gap_eV": 3.58, "gap_type": "direct", "least_direct_gap_eV": 3.58, "sizes_of_the_largest_moments_within_atomic_spheres_μB": {"Mn": 3.31}}, "structure": {"cell": {"a": 7.166, "b": 7.692, "c": 10.259}, "sites": [["Cs", "4e", 0, 0.25, 0.6214], ["Zn", "4c", 0.25, 0.25, 0.25], ["Mn", "4a", 0, 0, 0], ["F", "4e", 0, 0.25, 0.3238], ["F", "4e", 0, 0.25, 0.9216], ["F", "16j", 0.1872, 0.0563, 0.1198]], "relaxed_in": "r²SCAN+U (U = 1.7 eV on Mn)", "starting_structure": "a calculated one from the Alexandria database"}, "ground_state": {"method": "r²SCAN+U", "program": "dft", "energy_above_hull_meV_per_atom": 2, "band_gap_eV": 1.76, "magnetic_order": "antiferromagnetic"}, "run_times": {"this_property": ["HSE06 single point with band energies (36 atoms, 18 k-points, bands at 7 k-points, spin-polarised): 98 s on 32 vCPUs (Intel Xeon)."]}}